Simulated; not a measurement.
{"formula": "C12H9I2N3Pb", "space_group": "Cc", "property": "surface energy and band edges", "of": {"face": "(2 0 -1)", "terminations": ["H, with H at 0.10 Å and C2HI at 0.28 Å beneath it as cut", "H, with H at 0.11 Å and C2I at 0.25 Å beneath it as cut"]}, "method": {"name": "r²SCAN+rVV10 on a slab, with HSE06 for the band edges that are marked so", "program": "dft", "known_error": "In our tests on ten faces, ionisation energies were on average 0.4 eV off in HSE06 and 0.8 in r²SCAN, and up to 1.1 and 1.7 too low (MgO), and seven faces' affinities 0.3 and 0.4 eV off on average, and up to 0.9 and 1.2; the surface energy is untested."}, "notes": ["Layers, chains or molecules can stay where the learned potential left them, with forces under the limit, so the outer atoms' moves are unsure.", "The slab's two sides differ, so its energy and stress are their means, and any pair of numbers is in the order of the terminations.", "The slab is bare and stoichiometric. A learned potential (PET-OMat) chose its cut and starting positions, from which r²SCAN+rVV10 relaxed it, with its middle held. A reconstruction may have been missed."], "caution": "The crystal's structure or ground state is in some doubt; see the notes after the results.", "structure": {"cell": {"a": 9.89, "b": 19.403, "c": 8.159, "beta": 115.74}, "sites": [["Pb", "4a", 0.0049, 0.0427, 0.0054], ["C", "4a", 0.0188, 0.3407, 0.0823], ["C", "4a", 0.0345, 0.7869, 0.5939], ["C", "4a", 0.057, 0.277, 0.1857], ["C", "4a", 0.1179, 0.2752, 0.3765], ["C", "4a", 0.1369, 0.1529, 0.3661], ["C", "4a", 0.1574, 0.2132, 0.4671], ["C", "4a", 0.339, 0.2935, 0.0269], ["C", "4a", 0.365, 0.353, 0.1338], ["C", "4a", 0.3749, 0.2303, 0.1101], ["C", "4a", 0.4371, 0.2258, 0.302], ["C", "4a", 0.4656, 0.289, 0.3989], ["C", "4a", 0.4669, 0.1624, 0.3953], ["N", "4a", 0.0326, 0.4014, 0.1683], ["N", "4a", 0.0765, 0.1529, 0.1861], ["N", "4a", 0.4277, 0.3506, 0.3138], ["H", "4a", 0.0097, 0.4456, 0.0964], ["H", "4a", 0.0824, 0.4064, 0.3048], ["H", "4a", 0.1355, 0.3224, 0.4546], ["H", "4a", 0.171, 0.1033, 0.4335], ["H", "4a", 0.2046, 0.2101, 0.6141], ["H", "4a", 0.2898, 0.2991, 0.8803], ["H", "4a", 0.3328, 0.4034, 0.0711], ["H", "4a", 0.3541, 0.1831, 0.0313], ["H", "4a", 0.4425, 0.115, 0.3171], ["I", "4a", 0.2585, 0.0444, 0.862], ["I", "4a", 0.2531, 0.4469, 0.6624]], "relaxed_in": "r²SCAN+rVV10", "starting_structure": "a measured one from the Crystallography Open Database", "slab": {"atoms": 270, "thickness_A": 24.3, "surface_cell": {"a": 12.25, "b": 12.25, "gamma": 104.7}}}, "values": {"mean_surface_energy_J_per_m2": 0.15, "ionisation_energy_eV": [5.33, 5.39], "electron_affinity_eV": [3.58, 3.64], "ionisation_energy_hse06_eV": [5.64, 5.68], "electron_affinity_hse06_eV": [3.26, 3.3], "mean_tensile_surface_stress_averaged_over_directions_N_per_m": 0.0, "outer_atoms_move_out_from_slab_middle_A": [{"H": 0.06}, {"H": -0.06}]}, "ground_state": {"method": "r²SCAN+rVV10", "program": "dft", "energy_above_hull_meV_per_atom": 147, "magnetic_order": "none"}, "notes_on_the_results": {"notes": ["The cut breaks 1.4 Pb–I (3.19 to 3.26 Å) bonds per nm², besides 0.7 H–I (3.06 Å) contacts, for the two new faces together.", "The values leave out spin–orbit coupling, which takes the crystal's gap from 1.75 to 1.73 eV, and can move both band edges.", "The remaining notes are on the crystal's structure and ground state.", "Spin–orbit coupling narrows the gap in r²SCAN+rVV10 little, if at all. In our tests on such compounds of Pb, Bi or Po, that gap was typically 20 to 30% narrower than HSE06's, which may itself be too wide."]}, "run_times": {"this_property": ["The learned potential PET-OMat, first guess at the structure, which DFT may not use (54 atoms): 23 s on 4 vCPUs (Intel Xeon).", "The learned potential PET-OMat, screening and relaxations of candidate slabs, 8 runs: from 7 s (at most 128 atoms) to 20 min (at most 200 atoms, 7 faces) on 16 vCPUs, summing to 49 min.", "r²SCAN+rVV10 single point, 20 runs: from 8 s (54 atoms, 20 k-points) to 13 min (270 atoms, 21 k-points, cell with vacuum) on 16 vCPUs, summing to 49 min.", "r²SCAN+rVV10 relaxation in a fixed cell, 5 runs (4 k-points, cell with vacuum): from 49 s (108 atoms, 15 steps) to 10 min (270 atoms, 10 steps) on 16 vCPUs, summing to 30 min.", "r²SCAN+rVV10 single point with band energies, 3 runs: from 22 s (54 atoms, 20 k-points, bands at 1 k-point) to 9.1 min (270 atoms, 4 k-points, bands at 14 k-points, cell with vacuum) on 16 vCPUs (Intel Xeon), summing to 15 min.", "HSE06 single point with band energies (54 atoms, 20 k-points, bands at 2 k-points): 2.0 min on 32 vCPUs (Intel Xeon).", "HSE06 single point (162 atoms, 1 k-point, cell with vacuum): 2.0 min on 16 vCPUs (Intel Xeon).", "Together these used 39 vCPU-hours.", "These runs were for 8 cuts of its faces together."]}}